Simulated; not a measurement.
{"formula": "CuMnIrS4", "space_group": "Imma", "property": "plasma frequency and Fermi velocity", "method": {"name": "r²SCAN", "program": "The DFT code and BoltzTraP2 26.3.1", "known_error": "In our tests on 28 metals, its plasma frequencies missed the measured ones by 13% in the median and were mostly too high, most of all in the magnets Fe and FeSn, at 1.7 and 2.6 times the measured."}, "notes": ["BoltzTraP2 interpolated the bands from 369 irreducible k-points. The sums over the Fermi surface are at 300 K, without spin–orbit coupling. The plasma frequency is Drude's, unscreened. All electrons are taken to have one mean free path λ, which isn't calculated. Correlations that make electrons heavier are left out.", "These are the figures of the magnetic order that is given, and can change much with that order.", "The remaining notes are on the crystal's structure and ground state.", "Without a U, r²SCAN can turn an insulating sulfide or selenide with moments into a metal, as r²SCAN did GaV₄S₈ in our tests, though most such metals had no gap in HSE06 either.", "r²SCAN can give a metal moments that are too large, or that the real one lacks, and can choose the wrong order."], "caution": "Some of these results are doubtful; see the notes after them.", "values": {"plasma_frequency_eV": 1.04, "rms_fermi_velocity_1e5_m_per_s": 1.95, "resistivity_times_mean_free_path_1e-16_ohm_m2": 95.8, "lowest_plasma_frequency_eV": 0.92, "highest_plasma_frequency_eV": 1.16, "resistivity_times_mean_free_path_along_best_axis_1e-16_ohm_m2": 80.9, "resistivity_times_mean_free_path_along_worst_axis_1e-16_ohm_m2": 109, "spin_polarisation_of_current_percent": 73}, "structure": {"cell": {"a": 6.867, "b": 7.08, "c": 9.767}, "sites": [["Cu", "4e", 0, 0.25, 0.628], ["Mn", "4c", 0.25, 0.25, 0.25], ["Ir", "4a", 0, 0, 0], ["S", "8h", 0, 0.0171, 0.243], ["S", "8i", 0.2298, 0.25, 0.0068]], "relaxed_in": "r²SCAN", "starting_structure": "a calculated one from the Alexandria database"}, "ground_state": {"method": "r²SCAN", "program": "dft", "energy_above_hull_meV_per_atom": 0, "magnetic_order": "ferromagnetic"}, "notes_on_the_results": {"notes": ["The plasma frequency is 1.16 eV along a, 1.02 along b and 0.92 along c, with a root mean square of 1.04.", "The resistivity times λ is 80.9 × 10⁻¹⁶ Ω m² along a, 103 along b and 109 along c, with a harmonic mean of 95.8.", "The mean plasma frequency is 0.96 eV for the majority spin and 0.38 eV for the minority spin, which add in squares. In these sums the two spins have 0.16 and 0.02 states per eV and atom, with root-mean-square velocities of 1.93 and 2.07 × 10⁵ m/s. With one relaxation time, the current's spin polarisation is 73%, in favour of the majority spin.", "In this method it has few carriers, whose number rests on a slight overlap of the bands, so these figures are only rough."]}, "run_times": {"this_property": ["r²SCAN single point with band energies, 5 runs (14 atoms, 384 k-points, spin-polarised): from 18 s (bands at 58 k-points) to 59 s (bands at 320 k-points) on 16 vCPUs (AMD EPYC), summing to 3.5 min.", "BoltzTraP2, band interpolation and Boltzmann transport, 3 runs (14 atoms, 10 bands): from 5 s (58 irreducible k-points) to 6 s (369 irreducible k-points) on 4 vCPUs (AMD EPYC), summing to 17 s.", "Together these used 58 vCPU-minutes."]}}